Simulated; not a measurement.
{"formula": "Y3Au2Al3", "space_group": "P-62m", "property": "electric field gradients and quadrupole couplings", "method": {"name": "r²SCAN", "program": "dft", "known_error": "These runs use's own PAW data, which differ from the ground state's."}, "notes": ["The gradients are for atoms at rest. Vzz is the tensor's principal value of largest size. A coupling is the size of eQVzz/h, for the isotope's tabulated quadrupole moment Q (Stone, IAEA, INDC(NDS)-0833, 2021).", "Spin–orbit coupling is left out, which can move the gradients at and beside Au. In our tests it moved some heavy elements' by next to nothing, and Bi's in Bi₂Se₃ by over half."], "caution": "Some of these results are doubtful; see the notes after them.", "values": {"sites": {"Y": {"Vzz_1e21_V_per_m2": 4.78, "asymmetry": 0.72}, "Au": {"Vzz_1e21_V_per_m2": 12.9, "asymmetry": 0.0, "Vzz_axis": "along c", "isotope": "197Au", "quadrupole_coupling_size_MHz": 171, "highest_NQR_line_MHz": 85.6}, "Al": {"Vzz_1e21_V_per_m2": -1.88, "asymmetry": 0.05, "isotope": "27Al", "quadrupole_coupling_size_MHz": 6.65, "highest_NQR_line_MHz": 1.99}}}, "structure": {"cell": {"a": 7.278, "c": 3.915}, "sites": [["Y", "3f", 0.3971, 0, 0], ["Au", "2d", "1/3", "2/3", 0.5], ["Al", "3g", 0.77, 0, 0.5]], "relaxed_in": "r²SCAN", "starting_structure": "a guess, made by putting other elements into a known structure and scaling its cell"}, "ground_state": {"method": "r²SCAN", "program": "dft", "energy_above_hull_meV_per_atom": 132, "magnetic_order": "none"}, "notes_on_the_results": {"notes": ["By Löwdin's projections in the DFT code, Au's d orbitals hold 9.54 electrons, and dxy + dx²−y² − (dxz + dyz)/2 − dz² is 0.00, with z along the axis of Vzz. These counts move charge from anions to cations, so they compare only between sites with like neighbours, and to about 0.03 electron. A positive imbalance makes Vzz more positive, but uneven p orbitals, which aren't counted, often outweigh it.", "The gradient at Au is less sure than the known error says. Those of linear gold(I) were 11 to 38% too small, and those of square-planar gold(III) up to 1.9 mm/s off, most of all where the measured one is near zero.", "At Y and Al, a coarser mesh of k-points may change the gradient by up to a quarter, or by 0.04 × 10²¹ V/m² where it is small."]}, "run_times": {"this_property": ["r²SCAN single point with electric field gradients (8 atoms, 2,541 k-points): 44 s on 4 vCPUs (Intel Xeon).", "r²SCAN single point with electric field gradients on a coarser k-mesh as a check (8 atoms, 1,296 k-points): 40 s on 4 vCPUs (Intel Xeon).", "r²SCAN single point (8 atoms, 588 k-points): 16 s on 4 vCPUs (AMD EPYC).", "Together these used 6.7 vCPU-minutes."]}}